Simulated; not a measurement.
{"formula": "Cu2ZnSnSe4", "space_group": "I-42m", "property": "effective masses", "method": {"name": "HSE06 with spin–orbit coupling and without phonons, as the bare bands' conductivity masses, averaged over each edge's carriers at 300 K", "program": "dft"}, "notes": ["The remaining notes are on the crystal's structure and ground state.", "r²SCAN puts Cu's and Ag's filled d levels too high, so such a compound's gap is typically 0.6 to 1.1 eV too narrow, and can close."], "caution": "Some of these results are doubtful; see the notes after them.", "values": {"electron_mass_mₑ": 0.097, "electron_mass_in_the_lightest_direction_mₑ": 0.096, "electron_mass_in_the_heaviest_direction_mₑ": 0.097, "electron_density_of_states_mass_mₑ": 0.086, "effective_density_of_conduction_states_at_300_K_per_cm3": 6.4e+17, "hole_mass_mₑ": 0.67, "hole_mass_in_the_lightest_direction_mₑ": 0.64, "hole_mass_in_the_heaviest_direction_mₑ": 0.74, "hole_density_of_states_mass_mₑ": 0.67, "effective_density_of_valence_states_at_300_K_per_cm3": 1.4e+19}, "structure": {"cell": {"a": 5.689, "c": 11.422}, "sites": [["Cu", "4d", 0, 0.5, 0.25], ["Zn", "2a", 0, 0, 0], ["Sn", "2b", 0, 0, 0.5], ["Se", "8i", 0.2411, 0.2411, 0.1342]], "relaxed_in": "r²SCAN", "starting_structure": "a calculated one from the Materials Project"}, "ground_state": {"method": "r²SCAN", "program": "dft", "energy_above_hull_meV_per_atom": 9, "magnetic_order": "none"}, "notes_on_the_results": {"notes": ["Electrons at 300 K, from the DFT code's levels in HSE06, with spin–orbit coupling. The sums are on a k-mesh of 77,616 points, which is filled where there are carriers. HSE06's levels were found at 35 distinct points, and give a gap of 0.53 eV. The electrons lie in one valley at Γ.", "Over all their valleys, the conductivity mass is 0.097 mₑ in the ab plane and 0.096 along c, with a harmonic mean of 0.097. The density-of-states mass is 0.086 mₑ, and so the complexity factor is 0.8, which is that mass over the conductivity mass's harmonic mean in all three directions, both unrounded, to the power 3/2. Among the calculated states within 0.1 eV of the edge, the next band lies at least 1.83 eV higher at the same wavevector.", "The least direct gap is only 0.53 eV. Light masses often go nearly as that gap, and then share HSE06's error in it. Their mean at 300 K can be well above the mass at the edge itself.", "Holes at 300 K, from the DFT code's levels in HSE06, with spin–orbit coupling. The sums are on a k-mesh of 9,680 points, which is filled where there are carriers. HSE06's levels were found at 93 distinct points, and give a gap of 0.53 eV. The holes lie in one valley at Γ.", "Over all their valleys, the conductivity mass is 0.64 mₑ in the ab plane and 0.74 along c, with a harmonic mean of 0.67. The density-of-states mass is 0.67 mₑ, and so the complexity factor is 1.0, which is that mass over the conductivity mass's harmonic mean in all three directions, both unrounded, to the power 3/2. Among the calculated states within 0.1 eV of the edge, the next band lies at least 0.03 eV lower at the same wavevector."], "on_the_method": {"known_error": "We have no test on so narrow a gap, and in our tests on 15 crystals without moments and with gaps over 1 eV, HSE06's electron masses were typically 10% from the measured ones, while holes' are less sure."}}, "run_times": {"this_property": ["HSE06 single point with band energies, 2 runs (8 atoms, 75 k-points): 61 s (bands at 2 k-points) and 89 s (bands at 3 k-points) on 16 vCPUs (AMD EPYC).", "HSE06 single point (8 atoms, 75 k-points): 20 s on 16 vCPUs (AMD EPYC).", "r²SCAN single point with band energies, 2 runs (8 atoms, 32 k-points, bands at 36 k-points): 24 s each on 4 vCPUs (Intel Xeon).", "HSE06+SOC single point with band energies, 21 runs (8 atoms, 75 k-points): from 2.5 min (bands at 3 k-points) to 13 min (bands at 11 k-points) on 32 vCPUs, summing to 2.3 h.", "Together these used 73 vCPU-hours."]}}